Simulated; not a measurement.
{"material": "P4/mmm TiAl(101) on Fddd TiSi₂(010)", "family": "joints between two conductors", "design": {"substrate": "TiSi2", "film": "TiAl", "fit": 1}, "method": "One abrupt interface between two stoichiometric slabs in vacuum, at 0 K, with the film strained to the substrate. Indices are on the axes of each space group's standard setting. Each crystal was relaxed beforehand in r²SCAN+rVV10 in VASP. The learned potential PET-MAD ranked its faces and endings, and with D3 chose the arrangement, and but for magnetic metals and some other magnets set the film's thinning and inner displacements and each slab's far face, which DFT holds as they are. r²SCAN+rVV10 in our DFT code (PAW, 480 eV, dipole correction) relaxed up to 6 Å on each side of the interface, and the same atoms of each slab alone, for up to three pairs of endings. The values are those of the pair with the highest work of separation less the cost of its two cuts, which is the potential's less what the bare slabs gain in DFT.", "check_against_measurements": {"summary": "The works were compared with published values for 30 pairs. The 6 pairs of solid elements, whose values rest on estimated surface energies, were 0.27 J/m² off (root mean square), but the 24 of a metal on a carbide, nitride or boride, mostly measured as liquid drops and then raised by 28% (the median by which the solid metals' calculated surface energies exceed their liquids' measured surface tensions), were 1.3 J/m² too high on average, and their differences hardly beat predicting none (1.15 against 1.26 J/m²). The work functions of 41 faces, nearly all of elements, were 0.31 eV off, and 0.11 eV too low on average. Works between other compounds, and the distance, are unchecked. About a fifth of the library was added after this comparison: most of its magnets, ordered alloys and semimetals, every crystal of over 24 atoms, and those with Pr, Nd or a noble gas.", "properties": {"work of separation": {"bar": "missed, with an error in a change of 1.18 J/m², against a bar of 0.45 and 1.44 for predicting no change", "least_change_taken_as_resolved": "1.45 J/m²"}, "contact potential": {"bar": "missed, with an error in a change of 0.41 eV, against a bar of 0.30 and 0.82 for predicting no change", "least_change_taken_as_resolved": "0.45 eV"}}}, "warnings": ["Nothing tests how far the two crystals would react in time, or whether this interface could be grown. Other faces, endings or oxygen contents can give very different values."], "substrate": {"formula": "TiSi2", "space_group": "Fddd", "lattice_lengths_A": [4.777, 8.226, 8.508], "face": "(010)", "cells_in_the_ending": 1, "outer_planes_before_relaxing": "Si, Ti at 0.7 Å, Si at 1.4 Å, Si at 2.1 Å", "on_the_relaxed_bare_face": "each element's outermost atom lies at a depth of 0.0 Å for Si and 0.6 Å for Ti", "bare_work_function_eV": 4.36}, "film": {"formula": "TiAl", "space_group": "P4/mmm", "lattice_lengths_A": [2.806, 2.806, 4.061], "face": "(101)", "cells_in_the_ending": 1, "outer_planes_before_relaxing": "TiAl, TiAl at 2.3 Å", "on_the_relaxed_bare_face": "each element's outermost atom lies at a depth of 0.0 Å for Al and 0.1 Å for Ti", "note": "The lattice lengths are the unstrained crystal's, and the bare levels the strained film's.", "bare_work_function_eV": 4.41}, "fit": "3 cells of TiAl(101) on 2 of TiSi₂(010), with [10-1] along [101], in 40.6 Å² and 66 atoms; the film is strained by +0.1% and −2.3% in the plane and +0.5% along its normal", "values": {"work_of_separation_J_per_m2": 3.25, "shortest_distance_across_A": 2.45, "contact_potential_eV": 0.04}, "standard_errors": {}, "definitions": {"work_of_separation_J_per_m2": "The energy to part the interface into two relaxed slabs, with the film still strained.", "shortest_distance_across_A": "The shortest distance between an atom of the substrate and one of the film.", "contact_potential_eV": "The film's work function less the substrate's, on the bare faces that join."}, "search": ["the learned potential PET-MAD, with D3's dispersion, relaxed 32 placings, and has a work of separation of 3.49 J/m² for this one", "TiSi₂ ends, before relaxing and in one cell of its face, in Si, Ti at 0.7 Å, Si at 1.4 Å, Si at 2.1 Å", "TiAl ends, before relaxing and in one cell of its face, in TiAl, TiAl at 2.3 Å", "TiAl's (101) is (111) on the fcc-like axes that are often used for it"], "other_endings": [], "bonding": "shortest distance across 2.45 Å (Al–Si, the film's atom first); contacts within 1.17 times their covalent radii and 0.7 Å of both atoms' shortest: Al–Si 4.9 per nm² at 2.45–2.48 Å, Ti–Si 12.3 per nm² at 2.48–2.93 Å, Al–Ti 9.8 per nm² at 2.80–3.18 Å, Ti–Ti 9.8 per nm² at 2.96–3.38 Å", "structure": {"cell_A": [[-2.389, 4.254, 0.0], [-7.166, -4.254, 0.0], [0.0, 0.0, 35.84]], "symbols": "Si Ti Si Si Ti Si Si Ti Si Si Ti Si Si Ti Si Si Ti Si Si Ti Si Si Ti Si Si Ti Si Si Ti Si Si Ti Si Si Ti Si Ti Al Ti Al Ti Al Ti Al Ti Al Ti Al Ti Al Ti Al Ti Al Ti Al Ti Al Ti Al Ti Al Ti Al Ti Al", "substrate_atoms": 36, "positions_from_the_learned_potential_A": [[-1.2, 2.12, 6.71], [-4.77, -0.0, 7.24], [-3.58, 2.13, 7.99], [-2.39, 0.0, 8.39], [-1.2, 2.13, 9.32], [-4.78, 0.0, 10.0], [-3.59, 2.13, 10.56], [-2.39, 0.0, 11.29], [-8.36, -2.13, 12.02], [-4.78, 0.0, 12.64], [-3.58, 2.13, 13.35], [-2.39, 0.0, 14.07], [-1.2, 2.13, 14.64], [-4.78, 0.0, 15.34], [-5.97, -2.13, 16.19], [-2.39, 0.0, 16.62], [-1.23, 2.1, 17.39], [-4.83, 0.03, 17.88], [-5.98, 2.12, 6.71], [-9.55, -0.0, 7.24], [-5.97, -2.12, 7.99], [-7.16, 0.0, 8.39], [-3.59, -2.13, 9.32], [-7.17, -4.25, 10.0], [-5.98, -2.13, 10.56], [-7.17, 0.0, 11.29], [-3.58, -2.13, 12.02], [-7.17, -4.25, 12.64], [-5.97, -2.12, 13.36], [-7.17, 0.0, 14.1], [-3.59, -2.13, 14.63], [-7.16, -4.25, 15.36], [-3.59, 2.13, 16.18], [-7.16, -0.01, 16.78], [-3.56, -2.09, 17.38], [-9.49, -0.01, 17.92], [-6.47, -1.32, 29.01], [-8.86, 0.12, 29.13], [-7.2, 0.08, 26.71], [-7.21, -2.75, 26.74], [-5.57, -2.77, 24.42], [-7.96, -1.35, 24.42], [-6.33, -1.35, 22.09], [-8.68, 0.06, 22.12], [-7.09, 0.01, 19.61], [-7.09, -2.75, 19.85], [-1.7, 1.52, 29.01], [-4.08, 2.95, 29.13], [-2.43, 2.92, 26.71], [-2.43, 0.08, 26.74], [-0.79, 0.06, 24.42], [-3.18, 1.48, 24.42], [-1.53, 1.41, 22.12], [-3.92, 2.86, 22.16], [-2.3, 2.86, 19.98], [-2.33, 0.04, 19.38], [-4.09, 0.1, 29.01], [-6.47, 1.54, 29.13], [-4.82, 1.5, 26.71], [-4.82, -1.33, 26.74], [-3.18, -1.35, 24.42], [-5.57, 0.06, 24.42], [-3.89, 0.02, 22.09], [-6.33, 1.44, 22.12], [-4.69, 1.48, 19.92], [-4.69, -1.46, 19.86]], "relaxed_positions_A": [[-1.2, 2.12, 6.71], [-4.77, -0.0, 7.24], [-3.58, 2.13, 7.99], [-2.39, 0.0, 8.39], [-1.2, 2.13, 9.32], [-4.78, 0.0, 10.0], [-3.59, 2.13, 10.56], [-2.39, 0.0, 11.29], [-8.36, -2.13, 12.02], [-4.78, 0.0, 12.64], [-3.58, 2.13, 13.37], [-2.39, 0.0, 14.09], [-1.19, 2.13, 14.67], [-4.78, 0.01, 15.4], [-5.97, -2.12, 16.15], [-2.39, 0.01, 16.65], [-1.21, 2.11, 17.41], [-4.84, 0.04, 17.94], [-5.98, 2.12, 6.71], [-9.55, -0.0, 7.24], [-5.97, -2.12, 7.99], [-7.16, 0.0, 8.39], [-3.59, -2.13, 9.32], [-7.17, -4.25, 10.0], [-5.98, -2.13, 10.56], [-7.17, 0.0, 11.29], [-3.58, -2.13, 12.02], [-7.17, -4.25, 12.64], [-5.97, -2.12, 13.37], [-7.17, 0.0, 14.12], [-3.59, -2.12, 14.66], [-7.17, -4.25, 15.42], [-3.59, 2.13, 16.16], [-7.16, 0.0, 16.81], [-3.57, -2.08, 17.42], [-9.5, -0.03, 17.99], [-6.48, -1.35, 29.1], [-8.87, 0.08, 29.22], [-7.21, 0.05, 26.81], [-7.21, -2.79, 26.83], [-5.58, -2.81, 24.51], [-7.96, -1.39, 24.51], [-6.33, -1.38, 22.14], [-8.68, 0.03, 22.2], [-7.09, 0.01, 19.67], [-7.11, -2.75, 19.9], [-1.7, 1.48, 29.1], [-4.09, 2.92, 29.22], [-2.44, 2.88, 26.81], [-2.44, 0.05, 26.83], [-0.8, 0.03, 24.51], [-3.19, 1.44, 24.51], [-1.53, 1.35, 22.19], [-3.92, 2.8, 22.26], [-2.3, 2.85, 20.05], [-2.34, 0.03, 19.45], [-4.09, 0.06, 29.1], [-6.48, 1.5, 29.22], [-4.82, 1.47, 26.81], [-4.83, -1.37, 26.83], [-3.19, -1.39, 24.51], [-5.58, 0.03, 24.51], [-3.89, -0.03, 22.18], [-6.34, 1.41, 22.2], [-4.7, 1.46, 20.0], [-4.7, -1.46, 19.91]], "largest_force_eV_per_A": 0.014}, "run_times": ["structure search with the learned potential PET-MAD and D3 (66 atoms): 77 s on 16 vCPUs (Intel Xeon).", "r²SCAN+rVV10 relaxation of a slab in our DFT code, 3 runs (30 to 66 atoms): 39 to 72 s each on 16 vCPUs (AMD EPYC).", "r²SCAN+rVV10 single point of a slab in our DFT code, 3 runs (30 to 66 atoms): 35 to 71 s each on 16 vCPUs (AMD EPYC, Intel Xeon)."]}